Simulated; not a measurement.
{"subject": "α-Ga₂O₃ with Si on 1.56% of the Ga sites (6.5×10²⁰ cm⁻³)", "series": ["Dopants on 1.56% of the Ga sites of α-Ga₂O₃ (6.5×10²⁰ cm⁻³)", "Si on Ga in α-Ga₂O₃"], "host": {"name": "α-Ga₂O₃", "space_group": "R-3c", "conventional_vectors_ang": {"a": [4.986, 0.0, 0.0], "b": [-2.493, 4.318, 0.0], "c": [0.0, 0.0, 13.444]}, "about": "Its lattice was relaxed beforehand in our DFT code, with r²SCAN.", "conduction_edge_at": "Γ", "valence_edge_at": "0.45 of the way from Γ to X"}, "cell": {"about": "One neutral dopant in a periodic cell with the undoped lattice, so the dopants form an ordered array, all of them substitutional, with no pairs, clusters or compensating defects. It doesn't show whether so much can be dissolved, or how much of it would be active in a real sample. In particular, one neutral dopant can't form a negative DX centre by taking another's electron.", "formula": "Ga63O96Si", "nearest_dopants_apart_ang": 12.4, "vectors_ang": [[9.971, 5.757, 4.481], [-9.971, 5.757, 4.481], [0.0, -11.514, 4.481]]}, "structure": {"method": "r²SCAN in VASP 6.6.1 (our patched build), on a k-mesh of 3×3×3, through Γ, with our own optimiser. PBEsol first relaxed 6 starts with no symmetry in a cell of 80 atoms: the dopant on its site, with its neighbours moved out or in, with a bond broken in either of two ways, and shaken. r²SCAN then relaxed the lowest few there, each with the symmetry that it nearly had, and the best once more with no symmetry and a bond stretched. The lowest, and up to three others that might be lower at this concentration, were then relaxed in this cell. A form with less symmetry is taken only if it's lower by about 0.03 eV. In r²SCAN, a dopant whose valence differs from the replaced atom's began with a moment, and unless one is given lost it, or was lower without it. A hybrid's own relaxation, which wasn't run, might trap a carrier that this leaves free.", "site": "Ga site, beside 6 O", "point_group": "3", "keeps_the_site's_symmetry": true, "dopant's_move_ang": 0.12, "bonds_ang": ["O 1.767", "O 1.767", "O 1.767", "O 1.891", "O 1.891", "O 1.891"], "the_replaced_atom's_bonds_ang": ["O 1.927", "O 1.927", "O 1.927", "O 2.071", "O 2.071", "O 2.071"], "atoms_near_the_dopant_ang": ["Si 0.000 0.000 0.000", "O -1.552 0.086 -0.841", "O 0.850 1.301 -0.841", "O 0.702 -1.387 -0.841", "O -0.724 -1.235 1.236", "O -0.707 1.244 1.236", "O 1.431 -0.009 1.236", "Ga 0.000 0.000 2.786", "Ga -2.488 1.442 0.467", "Ga -0.005 -2.876 0.467", "Ga 2.493 1.434 0.466", "Ga -2.453 -1.410 -1.745", "Ga 0.006 2.830 -1.745", "Ga 2.448 -1.420 -1.745", "O -1.495 -2.877 -0.945", "O -1.744 2.733 -0.945", "O 3.239 0.144 -0.945", "Ga -2.491 -1.423 2.119", "Ga 0.013 2.869 2.119", "Ga 2.478 -1.446 2.119", "O 1.733 -0.122 -3.173", "O -0.972 -1.440 -3.173", "O -0.761 1.562 -3.173", "O -3.462 0.010 1.294", "O 1.740 2.993 1.294", "O 1.722 -3.004 1.294", "Ga 2.532 1.423 -2.384", "Ga -0.033 -2.904 -2.384", "Ga -2.499 1.481 -2.384", "O 0.976 -1.449 3.530", "O 0.767 1.570 3.530", "O -1.743 -0.121 3.530", "Ga 0.000 0.000 -4.005"]}, "lattice_strain": {"method": "r²SCAN in VASP 6.6.1 (our patched build): the doped cell's stress, less the undoped cell's and corrected for the plane waves' cutoff and the forces left on its atoms, over the host's stiffness. This is the strain that would free the cell, to first order, averaged over the dopant's orientations. It includes the free carriers' own effect. The bands below are at the undoped lattice, and the gap's further change is the undoped host's under this strain, in r²SCAN.", "known_error": "Against measured lattices, for 17 dopants in Si, Ge, diamond, GaAs, GaSb and two oxides, the median error in the strain over the dopants' density was 0.25 Å³, or 9%, with every sign right, which passed our check. In those oxides, Nb's in SrTiO₃ was 1% too large, and Sn's in In₂O₃ 37% too small. It has no layered host.", "mean_linear_strain_percent": 0.024, "by_axis_percent": {"across c": 0.02, "along c": 0.033}, "linear_strain_over_the_dopants'_density_ang3": 0.37, "gap's_further_change_eV": -0.008}, "bands": {"method": "Each method is a self-consistent run in VASP 6.6.1 (our patched build) on the structure above, with a Gaussian smearing of 0.08 eV and no spin–orbit coupling. Our own script unfolds its orbitals by projecting them on the host's Bloch states. A doped cell's band edge is where most of the weight of the host's edge state has gone, so the dopant's own states may lie in the gap beyond it. Where the dopant splits degenerate states, an edge or valley is the mean of those that fold onto one k-point of the cell. Changes are from the same cell with no dopant, and an edge's own shift is against the mean potential at the cores of the host's atoms beyond the dopant's neighbours. A share on an atom is that of the weight within all the atoms' spheres. Carriers count as free where over half of their orbital (or 35%, if that gives a whole number of them) lies on the host's few states nearest the edge, or nearly all on its nearest dozen, and the edge itself holds some. Two filled orbitals that share one such state evenly count as one. The plane waves reach 430 eV, with the PAW files Ga_d_GW, O_GW and Si_GW. The undoped host's Fermi surface for that many carriers comes from fine k-meshes of its primitive cell, in the same method, at 0 K, and gives the rigid bands' values. The unfolded band's shift and slope at one pair of k-points then give the values with the dopant, and those with the same carriers in a uniform background in its place. Those points lie away from the array's Bragg planes, on HSE06's surface for the nearest of 0.5, 1, 2 or 3 carriers in the cell. An ordered array also slows an orbital just by mixing in the host's states that it folds nearby, as a random alloy wouldn't. So the slope is divided by that which the same mixture of up to 14 of the nearest would have in the rigid bands. The Fermi level and the edges keep the array's repulsion between those states, except among nearly level ones, whose mean is taken. The optical mass is ne²/ε₀ωp², with ωp unscreened, so a measured plasma edge lies lower by about √ε∞. It has no enhancement by phonons. None of these functionals has the carriers' dynamical screening, which narrows a real doped crystal's gap, and only the hybrid has part of their exchange. The array folds host states near the conduction edge onto each other, and the dopant's self-consistent potential mixes them. The scattering potential is the root-mean-square matrix element between those that first become nearly level, about 1.04 eV from the edge and 0.59 Å⁻¹ apart, times the cell's volume. Where a second band is nearly level at the same wavevector, the mean includes the element with it too, which may be zero by symmetry. In the Born approximation the rate of scattering between them goes as its square. It isn't a mobility, and says nothing of scattering between other states. It's left out where the dopant mixes them strongly with further levels.", "known_error": "The masses missed our check against measured plasma energies: for 10 pairs of host and dopant, HSE06's median error was 32%, and the meta-GGAs' 19 to 34%. In HSE06, Mo in In₂O₃ got no mass, and counts as a miss. P in Ge was within 1%, Sn in In₂O₃ about 10% too light, C in GaAs 45% too heavy, and Nb in SrTiO₃ 65% too light. Two labs' masses for Al in ZnO themselves differ by a factor of 1.8. The rise of the absorption edge, or of the Fermi level over the valence edge, missed our check: for 10 donors in oxides and GaN, HSE06's was always above the measured one, by a median of 0.24 eV, or 82%, and the meta-GGAs' by 0.23 to 0.29 eV. It had the right order in 39 of the 41 pairs of one lab's samples that differ by over 0.05 eV. The gap's narrowing by carriers missed our check: for Si in β-Ga₂O₃ and Zn in GaAs, HSE06 gave only about 12% of that inferred from measurements, and the meta-GGAs about 5%. In our tests on F in ZnO and Al in Si, a cutoff of 620 eV with finer grids moved the meta-GGAs' change of gap, Fermi level and mass by at most 1%. For Al in 54 atoms of Si, a finer k-mesh moved HSE06's by 3%, 1% and under 1%. The array's shape matters. For 147 dopants in two shapes of cell, scaled to one concentration, r²SCAN's change of gap differed by a median of 0.012 eV (28% of it), and for one in ten by over 0.04 eV, or more than its own size. Between two shapes of cell, for 120 donors and acceptors in r²SCAN, the dopant's effect on the Fermi level differed by a median of 0.006 eV (2% of its depth), and for one in ten by over 0.04 eV (9%). Its effect on the mass differed by under 4% of the mass for nine in ten.", "r²SCAN, a meta-GGA": {"k_mesh": "3×3×3, through Γ", "spin": "It was run without spin.", "outcome": "Each dopant gives 1 free electron to the host's conduction band, or 6.5×10²⁰ cm⁻³.", "undoped_gap_eV": 3.513, "gap_change_eV": -0.03, "conduction_edge": {"shift_eV": -0.039, "weight_kept_percent": 100, "on_the_dopant_percent": 0.5}, "valence_edge": {"shift_eV": -0.009, "weight_kept_percent": 98, "on_the_dopant_percent": 0.0}, "free_electrons": {"with_the_dopant": {"fermi_level_above_the_conduction_edge_eV": 0.882, "fermi_level_above_the_valence_edge_eV": 4.364, "optical_mass_in_electron_masses": 0.374, "unscreened_plasma_energy_eV": 1.54}, "undoped_in_a_uniform_background": {"gap_change_eV": -0.009, "fermi_level_above_the_conduction_edge_eV": 0.885, "optical_mass_in_electron_masses": 0.373, "unscreened_plasma_energy_eV": 1.55}, "undoped_with_rigid_bands": {"fermi_level_above_the_conduction_edge_eV": 0.883, "optical_mass_in_electron_masses": 0.373, "optical_mass_by_axis": {"across c": 0.368, "along c": 0.384}, "unscreened_plasma_energy_eV": 1.55, "states_at_the_fermi_level_per_eV_cm3": 1.3e+21}, "rigid_bands'_change_with_spin_orbit_coupling": {"fermi_level's_depth_eV": 0.0, "optical_mass_percent": 0}}, "band_at_the_fermi_surface": {"slope_over_the_undoped_band's": 1.0, "with_only_the_seven_nearest_put_down_to_the_array": 1.0, "with_the_array's_own_slowing": 1.0, "weight_kept_percent": 99, "on_the_dopant_percent": 0.4, "on_the_replaced_atom_when_undoped_percent": 0.8}, "scattering_potential_for_electrons_eV_ang3": 12.0}, "TASK, a meta-GGA made for band gaps": {"k_mesh": "3×3×3, through Γ", "spin": "It was run without spin.", "outcome": "Each dopant gives 1 free electron to the host's conduction band, or 6.5×10²⁰ cm⁻³.", "undoped_gap_eV": 4.573, "gap_change_eV": -0.038, "conduction_edge": {"shift_eV": -0.046, "weight_kept_percent": 100, "on_the_dopant_percent": 0.5}, "valence_edge": {"shift_eV": -0.008, "weight_kept_percent": 97, "on_the_dopant_percent": 0.0}, "free_electrons": {"with_the_dopant": {"fermi_level_above_the_conduction_edge_eV": 0.821, "fermi_level_above_the_valence_edge_eV": 5.356, "optical_mass_in_electron_masses": 0.389, "unscreened_plasma_energy_eV": 1.52}, "undoped_in_a_uniform_background": {"gap_change_eV": -0.018, "fermi_level_above_the_conduction_edge_eV": 0.825, "optical_mass_in_electron_masses": 0.386, "unscreened_plasma_energy_eV": 1.52}, "undoped_with_rigid_bands": {"fermi_level_above_the_conduction_edge_eV": 0.822, "optical_mass_in_electron_masses": 0.387, "optical_mass_by_axis": {"across c": 0.381, "along c": 0.401}, "unscreened_plasma_energy_eV": 1.52, "states_at_the_fermi_level_per_eV_cm3": 1.4e+21}}, "band_at_the_fermi_surface": {"slope_over_the_undoped_band's": 1.0, "with_only_the_seven_nearest_put_down_to_the_array": 1.0, "with_the_array's_own_slowing": 1.0, "weight_kept_percent": 99, "on_the_dopant_percent": 0.4, "on_the_replaced_atom_when_undoped_percent": 0.9}, "scattering_potential_for_electrons_eV_ang3": 14.0}, "LAK, a meta-GGA made for gaps and bonding": {"k_mesh": "3×3×3, through Γ", "spin": "It was run without spin.", "outcome": "Each dopant gives 1 free electron to the host's conduction band, or 6.5×10²⁰ cm⁻³.", "undoped_gap_eV": 3.834, "gap_change_eV": -0.033, "conduction_edge": {"shift_eV": -0.041, "weight_kept_percent": 100, "on_the_dopant_percent": 0.6}, "valence_edge": {"shift_eV": -0.008, "weight_kept_percent": 97, "on_the_dopant_percent": 0.0}, "free_electrons": {"with_the_dopant": {"fermi_level_above_the_conduction_edge_eV": 0.862, "fermi_level_above_the_valence_edge_eV": 4.664, "optical_mass_in_electron_masses": 0.377, "unscreened_plasma_energy_eV": 1.54}, "undoped_in_a_uniform_background": {"gap_change_eV": -0.006, "fermi_level_above_the_conduction_edge_eV": 0.865, "optical_mass_in_electron_masses": 0.376, "unscreened_plasma_energy_eV": 1.54}, "undoped_with_rigid_bands": {"fermi_level_above_the_conduction_edge_eV": 0.864, "optical_mass_in_electron_masses": 0.376, "optical_mass_by_axis": {"across c": 0.37, "along c": 0.388}, "unscreened_plasma_energy_eV": 1.54, "states_at_the_fermi_level_per_eV_cm3": 1.3e+21}}, "band_at_the_fermi_surface": {"slope_over_the_undoped_band's": 1.0, "with_only_the_seven_nearest_put_down_to_the_array": 1.0, "with_the_array's_own_slowing": 1.0, "weight_kept_percent": 99, "on_the_dopant_percent": 0.5, "on_the_replaced_atom_when_undoped_percent": 0.9}, "scattering_potential_for_electrons_eV_ang3": 11.0}, "no_result": {"HSE06": "It wasn't run in this cell."}, "agreement": "The methods agree on the number of free carriers. At the undoped lattice the gap narrows in r²SCAN, TASK and LAK. Against the rigid bands', the optical mass changes by no more than 8% in r²SCAN, TASK and LAK."}, "run_times": ["PBEsol relaxation of a doped cell in VASP, 6 runs (80 atoms): 239 to 523 s each on 8 vCPUs (AMD EPYC, Intel Xeon).", "r²SCAN relaxation of a doped cell in VASP, 3 runs (80 to 160 atoms): 1,418 to 4,750 s each on 32 vCPUs (AMD EPYC, Intel Xeon).", "r²SCAN bands of the doped cell in VASP (160 atoms): 1,939 s on 32 vCPUs (AMD EPYC).", "r²SCAN bands of the undoped cell in VASP (160 atoms): 2,200 s on 32 vCPUs (AMD EPYC).", "r²SCAN bands of the undoped cell with carriers in a uniform background in VASP (160 atoms): 1,874 s on 32 vCPUs (Intel Xeon).", "TASK bands of the doped cell in VASP (160 atoms): 2,666 s on 32 vCPUs (AMD EPYC).", "TASK bands of the undoped cell in VASP (160 atoms): 2,181 s on 32 vCPUs (AMD EPYC).", "TASK bands of the undoped cell with carriers in a uniform background in VASP (160 atoms): 2,234 s on 32 vCPUs (AMD EPYC).", "LAK bands of the doped cell in VASP (160 atoms): 2,891 s on 32 vCPUs (AMD EPYC).", "LAK bands of the undoped cell in VASP (160 atoms): 1,767 s on 32 vCPUs (AMD EPYC).", "LAK bands of the undoped cell with carriers in a uniform background in VASP (160 atoms): 1,896 s on 32 vCPUs (Intel Xeon).", "r²SCAN stress of the doped cell in VASP (160 atoms): 2,988 s on 32 vCPUs (AMD EPYC).", "r²SCAN stress of the undoped cell in VASP (160 atoms): 3,319 s on 32 vCPUs (AMD EPYC)."]}